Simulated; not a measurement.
{"formula": "Ba3SnO", "space_group": "Pm-3m", "property": "dilute substitutional solute", "of": {"solute": "Si"}, "method": {"name": "r²SCAN+rVV10 supercell, relaxed in a fixed cell and corrected for its strain", "program": "dft", "known_error": "In pure non-magnetic metals, plain r²SCAN missed 22 measured heats of solution by 0.13 eV on average and up to 0.5, 32 changes of volume by 0.6 Å³ and up to 3.8, with transition metals' the worst, and 18 bindings with a vacancy by 0.07 eV and up to 0.2, and all three heats at saturation were 0.3 to 0.7 eV too high; no compound was checked."}, "notes": ["One atom of Si took the place of one of Sn or Ba or O in a supercell of 50 atoms that repeats every 12.2 Å, and the atoms were relaxed in the fixed cell. Each of three unlike sites was calculated.", "Only the kinds of vacancy beside the solute were calculated, and the host's commonest may be another.", "The values leave out spin–orbit coupling."], "caution": "The crystal's structure or ground state is in some doubt; see the notes after the results.", "values": {"replaces": "Sn", "heat_of_solution_from_its_element_eV": -1.37, "chemical_potential_of_the_replaced_atom_for_that_heat_from_its_element_eV": -2.71, "heat_of_solution_at_saturation_eV": 0.2, "change_of_volume_Å3_per_solute_atom": -8.8, "strongest_binding_with_a_neighbouring_vacancy_eV": 0.17, "that_vacancy_is_of": "Ba"}, "structure": {"cell": {"a": 5.436}, "sites": [["Ba", "3c", 0, 0.5, 0.5], ["Sn", "1a", 0, 0, 0], ["O", "1b", 0.5, 0.5, 0.5]], "relaxed_in": "r²SCAN+rVV10", "starting_structure": "a measured one from the Crystallography Open Database"}, "ground_state": {"method": "r²SCAN+rVV10", "program": "dft", "energy_above_hull_meV_per_atom": 0, "magnetic_order": "none"}, "notes_on_the_results": {"notes": ["Its heat of solution on Sn is −1.37 eV, counted from Si (space group Fd-3m), so dissolving it gives off heat. That is for the growth of the host that favours the solute most, with a chemical potential, counted from the element at 0 K, of −2.71 eV for Sn, in equilibrium with elemental Ba and solid BaO from the Materials Project. The heat would be 1.75 eV on Ba and 2.57 eV on O, in the growth that favours each. So those differences needn't be site preferences. The Si prefers the site of Sn to that of Ba by 4.10 eV where the host is grown poorest in Sn, the site of Sn to that of Ba by 1.18 eV where it is poorest in Ba, and the site of Sn to that of O by 3.60 eV where it is poorest in O. At saturation the heat on Sn is 0.20 eV, with chemical potentials, counted from the elements at 0 K, of −0.94 eV for Si and −2.08 eV for Sn, in equilibrium with solid Ba₃SiO from the Materials Project. The higher the heat at saturation, the less dissolves.", "With the Si on Sn, relaxing moves the nearest atoms: 12 Ba by 0.04 Å inwards. The Si stays on the site, and as nearest neighbours has 12 Ba at 3.81 Å. By the cell's stress and the host's bulk modulus, each atom of Si would shrink the crystal by 8.8 Å³, or 27% of a mean atom's volume. This state has no moments, and no run started with one on the solute.", "On Ba the Si would change the volume by −10.7 Å³, ends 0.74 Å off the site, and has 1 O at 1.71 Å. On O it would change the volume by +59.8 Å³, and has 6 Ba at 2.95 to 2.99 Å.", "Its binding energy with a vacancy of Ba at 3.84 Å is 0.17 eV, so they attract. There the Si, which is on Sn, moves 0.21 Å away from the empty site. That is counted from the solute and the vacancy in cells of their own, with every cell corrected for its strain. In the cell that gives the binding of 0.17 eV, one Sn lies 6.7 Å away, about as far as the supercell reaches, yet its bond to one Ba, which is 6.7 Å from the defect, goes from 3.84 to 3.96 Å. So the distortion may be that of the defect and its copies together, and a lone one's may differ.", "No site between the atoms was calculated. Each cell was relaxed again after the Si, or a lone vacancy's neighbour, had been pushed 0.3 Å off its place, so that no symmetry could hold it. That lowered the cell's energy by 1.08 eV for the lone Si on Ba, and the results above are for that form. A lower form may still have been missed. Zero-point motion and the entropy of vibrations are left out.", "The remaining notes are on the crystal's structure and ground state.", "The ground state's bands, in r²SCAN+rVV10, touch or overlap only slightly, and that functional can close a real gap."]}, "run_times": {"this_property": ["Choice of a supercell: 3 s on 16 vCPUs (AMD EPYC).", "r²SCAN+rVV10 single point (5 atoms, 1,000 k-points): 81 s on 4 vCPUs (Intel Xeon 6975P-C).", "r²SCAN+rVV10 single point, 8 runs: from 21 s (5 atoms, 1,000 k-points) to 3.9 min (49 atoms, 100 k-points) on 16 vCPUs (AMD EPYC), summing to 18 min.", "r²SCAN+rVV10 relaxation in a fixed cell, 15 runs (18 k-points): from 39 s (50 atoms, 3 steps) to 2.6 min (50 atoms, 11 steps) on 16 vCPUs (AMD EPYC), summing to 20 min.", "r²SCAN+rVV10 relaxation in a fixed cell (49 atoms, 18 k-points, 6 steps): 54 s on 16 vCPUs (AMD EPYC).", "Together these used 10 vCPU-hours.", "Its runs, timed or not, include those on the perfect crystal, but not any shared ones behind its elements' energies and its competing phases."]}}